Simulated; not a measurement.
{"formula": "Nd4Si3S12", "space_group": "R3c", "property": "Bader charges", "method": {"name": "r²SCAN, with Bader's analysis of the density", "program": "our DFT code", "known_error": "In our tests on ten compounds of lanthanides with 4f in the core, our DFT code's charge on the lanthanide was 0.03 to 0.08 e higher than VASP's, and no other element's differed by more."}, "notes": ["A Bader charge is not an oxidation state: in a salt it's usually smaller, and in an alloy it also counts how the atoms share the space.", "Our own script averages the atoms' charges, and gives any maximum of the density on a bond between two like atoms of a non-metal or metalloid to those atoms.", "The remaining notes are on the crystal's structure and ground state.", "A real form can lie above another if it is made at high pressure or temperature. DFT can also misrank two forms, as r²SCAN puts rutile above anatase, and hcp Co above bcc.", "Nd is calculated as trivalent, with its 4f electrons held in the core, so their moment and levels are left out. Its PAW file is pslibrary's, regenerated with an added f projector that was set by agreement with VASP.", "The gap in r²SCAN is usually too narrow, but the 4f levels that are left out, above all Pr's and Tb's, can really lie inside a wide gap, and make the real one narrower still."], "structure": {"cell": {"a": 19.219, "c": 7.961}, "sites": [["Nd", "6a", 0, 0, 0], ["Nd", "18b", 0.0039, 0.2325, 0.2097], ["Si", "18b", 0.1476, 0.4674, 0.325], ["S", "18b", 0.0657, 0.3991, 0.5182], ["S", "18b", 0.0838, 0.2018, 0.5083], ["S", "18b", 0.1254, 0.0609, 0.7496], ["S", "18b", 0.1531, 0.3809, 0.1698]], "relaxed_in": "r²SCAN", "starting_structure": "a calculated one from the Materials Project"}, "values": {"mean_charges_e": {"Nd": 2.01, "Si": 2.71, "S": -1.35}, "mean_basin_volumes_Å3": {"Nd": 19.0, "Si": 5.5, "S": 27.7}}, "ground_state": {"method": "r²SCAN", "program": "our DFT code", "energy_above_hull_meV_per_atom": 15, "magnetic_order_without_4f_moments": "none"}, "notes_on_the_results": {"notes": ["The remaining notes are on the crystal's structure and ground state.", "The crystal lies 15 meV per atom above another structure of this formula, one built by analogy with a form of Gd₄Si₃S₁₂, in space group P2_1/c."]}, "run_times": {"this_property": ["Our DFT code, r²SCAN single point with Bader charges (38 atoms, 54 k-points): 34 s on 16 vCPUs (AMD EPYC)."]}}